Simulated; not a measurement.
{"step": "CH2NC* → CHNC* + H*", "face": "Co(0001)", "about": "Part of a network of reactions for the thermal atomic layer deposition of Co on itself. The slab was cut from the crystal at rev-vdW-DF2's lattice (a = 2.478, c = 4.003 Å), and is 6.0 Å thick, with its lowest 50% of atoms held. It's a magnet in rev-vdW-DF2, with up to 1.7 μB on an atom, and the learned potentials that proposed its structures take no spin. In rev-vdW-DF2's tests of this slab with Cl, CO and an adatom, a finer k-mesh than the energies' moved an energy of adsorption by up to 0.02 eV (1.2%), a wider cell (where the site was the same) by 0.01 eV (0.7%), and more held layers by 0.02 eV (0.9%), where the percentages are of those energies' mean size. r²SCAN+rVV10 makes the clean slab a stronger magnet than rev-vdW-DF2 does (1.80 μB an atom against 1.67), and can stand apart on it: counted from CH₄ and H₂, it puts a C atom 0.67 eV higher, against at most 0.13 on the pure metals without spin.", "method": "Plane-wave PAW DFT in our DFT code. rev-vdW-DF2 made the structures and vibrations, from starts that learned potentials proposed, and r²SCAN+rVV10, optB88-vdW and RPBE are single points on those structures. optB88-vdW is close kin to rev-vdW-DF2, so their agreement shows little, and RPBE has no dispersion, so it binds large fragments too weakly. A star marks what is adsorbed. Each fragment is alone in its cell on a clean face, where a film that grows is crowded and rough. Energies are electronic, with no zero-point energy unless they say so. The slab is Co64, with its lowest 32 atoms held, in a cell of 0.85 nm² by 22.5 Å, with a dipole correction. Its k-mesh is 2×2 shifted for structures and 3×3 shifted for energies, which are extrapolated from a Gaussian smearing of 0.2 eV. Each energy had a search for lower electronic states. rev-vdW-DF2's also tested for a magnet, and the other methods have spin only where it found one. Wavenumbers are with the slab held still, so by the reduced mass the stretch of a bond to one of its atoms is too low, by up to about half where that atom is much the lighter. Reactants and products are each at their lowest found, and apart, from runs that aren't among those timed here. Atoms count as bonded within 1.22 times the sum of their covalent radii plus 0.1 Å, and hollows of different stacking aren't told apart.", "search": "The learned potential PET-MAD began 18 scans and 40 guesses with the bonds half made, and refined the lowest, which it also tried at 24 other places. Another learned potential climbed from 32 copies of the lowest tops. DFT tried 2 of the lowest paths, and a lower one may exist. Moves between sites and conformers are taken to be faster than the step. One calculator jumped between all these structures, which is the likely cause of any warning on its trajectory's energy.", "known_errors": ["Against 15 barriers of small molecules on Ru, Rh, Ir and NiAl, derived from measurements (three are those of functionals that match molecular beams, one of them RPBE), the mean absolute error was 0.41 eV (46% of the mean size) in rev-vdW-DF2, 0.50 (55%) in r²SCAN+rVV10, 0.35 (39%) in optB88-vdW and 0.16 (18%) in RPBE. On average rev-vdW-DF2 put the 7 from the gas 0.56 eV (77%) too low, the 5 splittings on the surface 0.29 eV (31%) too low and the 3 recombinations 0.28 eV (22%) too high. In rev-vdW-DF2, 29 differences between them of over 0.2 eV (0.87 on average) were 58% off, and 86% had the right sign. So rev-vdW-DF2 missed our pass mark (0.2 eV and 25%, with differences under 50% off and 85% right in sign). RPBE met it. Trends between faces are barely tested. No measured case had a halogen, a precursor or a large ligand, or was on Mo or a silicide.", "A random 162 steps were searched again on PET-MAD alone, about three times as hard and from another seed. In rev-vdW-DF2 its top was over 0.1 eV lower (about 14% of a typical barrier) in 24, and that much higher in 11. Only 10 of the lower ones were converged saddles that lead to the products, and those were at most 0.5 eV lower.", "As a test of the program alone, VASP made r²SCAN+rVV10 single points on the same structures for 1099 steps of smaller fragments without spin. Its barriers differed from our DFT code's by a mean 0.004 eV (0.6% of their mean size), and by at most 0.03."], "outcome": "The top is a saddle that was converged on DFT's forces, with a negative curvature along its mode. DFT relaxations from its two sides gave the structures before and after it. Those could stop at 0.05 eV/Å, so either may be a shelf and no true minimum.", "top_above_the_reactants_eV": {"rev-vdW-DF2": 0.45, "r²SCAN+rVV10": 0.45, "optB88-vdW": 0.57, "RPBE": 0.76, "range": "0.31 eV, 56% of their mean size (0.12 eV without RPBE)"}, "reaction_energy_eV": {"rev-vdW-DF2": 0.0, "r²SCAN+rVV10": -0.02, "optB88-vdW": 0.11, "RPBE": 0.32, "range": "0.34 eV, 302% of their mean size (0.13 eV without RPBE)", "signs": "too near zero to tell"}, "rates": {"about": "By transition-state theory, at kT/h over the highest in free energy of the top and the two sides, with no tunnelling, diffusion or count of equivalent paths. Where two fragments meet, a constant is per site, and is to be multiplied by both coverages. The adsorbate's atoms vibrate harmonically on a rigid slab, with imaginary modes and those under 50 cm⁻¹ raised to that, which understates the entropy of what is loosely bound.", "°C": [200, 300, 400], "forward": {"rev-vdW-DF2_zero_point_change_to_the_top_eV": -0.18, "rev-vdW-DF2_prefactor_over_the_top_at_300_°C_per_s": "2.2e+12", "log10_rate_constant_per_s": {"rev-vdW-DF2": [9.4, 10.0, 10.4], "r²SCAN+rVV10": [9.4, 10.0, 10.4], "optB88-vdW": [8.1, 8.9, 9.4], "RPBE": [6.1, 7.2, 8.0], "range": [3.3, 2.8, 2.4], "range_without_RPBE": [1.3, 1.1, 1.0]}}, "backward": {"rev-vdW-DF2_zero_point_change_to_the_top_eV": -0.01, "rev-vdW-DF2_prefactor_over_the_top_at_300_°C_per_s": "9.9e+12", "log10_rate_constant_per_s": {"rev-vdW-DF2": [8.3, 9.2, 9.8], "r²SCAN+rVV10": [8.1, 9.0, 9.6], "optB88-vdW": [8.2, 9.0, 9.7], "RPBE": [8.4, 9.2, 9.8], "range": [0.3, 0.2, 0.2], "range_without_RPBE": [0.2, 0.2, 0.2]}}}, "in_rev-vdW-DF2": {"apart": {"CH2NC*": "C to 3 Co; N to 1 Co", "CHNC*": "C to 3 Co (×2); N to 1 Co", "H*": "H to 3 Co"}, "along_the_path": {"before": {"eV_against_the_top_on_the_structures_mesh": -0.38, "parting_C3–H4_Å": 1.14, "bonded": "C to 3 Co; N to 1 Co; C to 2 Co"}, "top": {"eV_against_the_top_on_the_structures_mesh": 0.0, "parting_C3–H4_Å": 1.62, "bonded": "C to 3 Co; N to 1 Co; C to 2 Co; H to 1 Co"}, "after": {"eV_against_the_top_on_the_structures_mesh": -0.47, "parting_C3–H4_Å": 2.72, "bonded": "C to 3 Co (×2); N to 1 Co; H to 3 Co"}}, "at_the_top": {"bonds_to_the_slab_Å": {"C1–Co(s)": [1.85, 1.88, 1.97], "N2–Co(s)": [2.08], "C3–Co(s)": [1.92, 2.11], "H4–Co(s)": [1.53]}, "own_bonds_Å": {"C1–N2": 1.33, "N2–C3": 1.39, "C3–H5": 1.1}, "bader_charge_e": -0.9, "bader_charges_e": {"C1": 0.05, "N2": -1.06, "C3": 0.1, "H4": -0.06, "H5": 0.07}, "work_function_eV": {"clean": 5.21, "with_it": 5.11}, "d_band_centre_of_the_bonded_atoms_when_clean_eV": -1.39, "moment_of_the_cell_μB": {"clean": 106.89, "with_it": 104.15}, "largest_move_of_a_slab_atom_Å": 0.11, "wavenumbers_cm-1": "821i 177 253 297 384 435 452 491 578 836 1030 1133 1262 1790 2966", "structure_Å": "C1 0.00 0.00 1.21; N2 -1.03 -0.27 2.01; C3 -2.27 0.21 1.61; H4 -2.23 1.83 1.54; H5 -3.07 -0.04 2.32; Co(s) 1.24 -0.80 0.09; Co(s) 0.02 1.42 -0.01; Co(s) -1.34 -0.86 0.04; Co(s) -2.52 1.38 0.10"}}, "run_times": ["a search for a fragment's poses with the learned potential PET-MAD (69 atoms): 320 s on 16 vCPUs (AMD EPYC).", "a search for a step's saddles with the learned potential PET-MAD (69 atoms): 704 s on 16 vCPUs (AMD EPYC).", "rev-vdW-DF2 search for a saddle and its ends in our DFT code, with the learned potential PET-MAD choosing the steps (69 atoms): 768 s on 16 vCPUs (AMD EPYC).", "rev-vdW-DF2 relaxation of a slab in our DFT code (64 atoms): 82 s on 16 vCPUs (Intel Xeon).", "rev-vdW-DF2 single point on a slab in our DFT code, with a search for lower electronic states, 3 runs (64 to 69 atoms): 138 to 294 s each on 16 vCPUs (Intel Xeon).", "r²SCAN+rVV10 single point on a slab in our DFT code, with a search for lower electronic states, 2 runs (64 to 69 atoms): 241 to 261 s each on 16 vCPUs (AMD EPYC).", "optB88-vdW single point on a slab in our DFT code, with a search for lower electronic states, 2 runs (64 to 69 atoms): 277 to 321 s each on 16 vCPUs (Intel Xeon).", "RPBE single point on a slab in our DFT code, with a search for lower electronic states, 2 runs (64 to 69 atoms): 124 to 272 s each on 16 vCPUs (AMD EPYC, Intel Xeon).", "searches for saddles and their ends with a learned potential, and not DFT (69 atoms): 15 s on one shared H100.", "rev-vdW-DF2 force constants of an adsorbate by finite differences in our DFT code (69 atoms): 542 s on 16 vCPUs (Intel Xeon)."]}